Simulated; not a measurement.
{"formula": "NaCoO2", "space_group": "R-3m", "property": "band gap under pressure", "method": {"name": "r²SCAN+U (U = 2.3 eV on Co), from cells of slightly less and more volume with the shape and atoms relaxed, at 0 K", "program": "dft", "known_error": "In our tests of r²SCAN on nine mostly stiff crystals without moments, the gap's dE/d ln V was on average 1.0 eV from the measured one and its dE/dP 7 meV per GPa, though a soft crystal's error per GPa can be many times that."}, "notes": ["The remaining notes are on the crystal's structure and ground state.", "In a compound of low-spin Fe, Co or Ni without moments, the gap in r²SCAN+U can be too wide as well as too narrow."], "structure": {"cell": {"a": 2.88, "c": 15.543}, "sites": [["Na", "3a", 0, 0, 0], ["Co", "3b", 0, 0, 0.5], ["O", "6c", 0, 0, 0.2305]], "relaxed_in": "r²SCAN+U (U = 2.3 eV on Co)", "starting_structure": "a calculated one from the Materials Project"}, "values": {"gap_slope_with_pressure_meV_per_GPa": 9.8, "gap_slope_with_log_volume_eV": -1.53, "least_direct_gap_slope_with_log_volume_eV": -1.23, "hydrostatic_bulk_modulus_GPa": 156}, "ground_state": {"method": "r²SCAN+U", "program": "dft", "energy_above_hull_meV_per_atom": 0, "band_gap_eV": 2.76, "magnetic_order": "none"}, "notes_on_the_results": {"notes": ["With 2% less and more volume (steps of 0.02 in ln V), and the shape and atoms relaxed, the pressure changes by +3.27 and −2.98 GPa, which is a bulk modulus of 156 GPa. Each 1% of volume changes a by 0.27% and c by 0.46%.", "The r²SCAN+U gap changes by +31 meV when squeezed and by −30 meV when stretched, so dE/d ln V is −1.53 eV and dE/dP is 9.8 meV per GPa.", "The least direct gap changes by +25 meV when squeezed and by −24 meV when stretched, so its dE/d ln V is −1.23 eV and its dE/dP is 7.8 meV per GPa."]}, "run_times": {"this_property": ["r²SCAN+U relaxation in a fixed cell, 5 runs (4 atoms, 1,323 k-points): from 9 s (1 step) to 15 s (3 steps) on 4 vCPUs (Intel Xeon), summing to 61 s.", "r²SCAN+U single point with band energies, 3 runs (4 atoms, 1,323 k-points, bands at 73 k-points): 7 to 9 s each on 4 vCPUs (Intel Xeon), summing to 25 s.", "Together these used 5.7 vCPU-minutes."]}}